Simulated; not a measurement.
{"formula": "TaNbS4", "space_group": "P-6m2", "property": "a calculation that gave no result", "of": {"calculation": "magnetocrystalline anisotropy", "settings": {"functional": "r2SCAN", "self-consistent": false}}, "method": {"name": "magnetocrystalline anisotropy, for the crystal as relaxed in r²SCAN+rVV10", "program": "dft"}, "notes": ["The remaining notes are on the crystal's structure and ground state.", "r²SCAN+rVV10 can give a metal moments that are too large, or that the real one lacks, and can choose the wrong order."], "caution": "The crystal's structure or ground state is in some doubt; see the notes after the results.", "structure": {"cell": {"a": 3.335, "c": 12.322}, "sites": [["Ta", "1a", 0, 0, 0], ["Nb", "1d", "1/3", "2/3", 0.5], ["S", "2g", 0, 0, 0.3733], ["S", "2h", "1/3", "2/3", 0.126]], "relaxed_in": "r²SCAN+rVV10", "starting_structure": "a calculated one from the Open Quantum Materials Database"}, "ground_state": {"method": "r²SCAN+rVV10", "program": "dft", "energy_above_hull_meV_per_atom": 7, "magnetic_order": "ferromagnetic", "kind_of_order_is_decided_in_this_method": false}, "notes_on_the_results": {"notes": ["The anisotropy is not settled, since the spins' response to spin–orbit coupling could not be solved.", "The remaining notes are on the crystal's structure and ground state.", "The crystal lies 7 meV per atom above another structure of this formula, one from our own calculations in space group Pm.", "The magnetic order is undecided, since the lowest states are too close to rank with confidence."]}, "run_times": {"this_calculation": ["r²SCAN single point with force-theorem magnetic anisotropy, stopped by an error (6 atoms, 363 k-points, spin-polarised): 64 s on 16 vCPUs (AMD EPYC)."]}}